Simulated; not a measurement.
{"formula": "BaYAuS3", "space_group": "Cmcm", "property": "effective masses", "method": {"name": "r²SCAN without spin–orbit coupling or phonons, as the bare bands' conductivity masses, averaged over each edge's carriers at 300 K", "program": "The DFT code and BoltzTraP2 26.3.1", "known_error": "In our tests against HSE06 with spin–orbit coupling, r²SCAN's mean masses were 8% off for the electrons of 12 semiconductors and 13% off for the holes of nine, which were mostly too light."}, "notes": ["A carrier's mass is the harmonic mean over directions.", "The distance to the next band is the least at one k-point, among the states within 0.1 eV of the edge.", "Spin–orbit coupling on its heavy atoms can change the masses markedly.", "Coordinates of k are in the reciprocal axes of the conventional cell.", "The remaining notes are on the crystal's structure and ground state.", "The gap in r²SCAN is typically 20 to 30% too narrow, by our tests."], "structure": {"cell": {"a": 4.102, "b": 13.726, "c": 10.343}, "sites": [["Ba", "4c", 0, 0.2541, 0.25], ["Y", "4a", 0, 0, 0], ["Au", "4c", 0, 0.5402, 0.25], ["S", "4c", 0, 0.9249, 0.25], ["S", "8f", 0, 0.3651, 0.5483]], "relaxed_in": "r²SCAN", "starting_structure": "a calculated one from the Open Quantum Materials Database"}, "values": {"electron_mass_mₑ": 0.92, "electron_masses_by_direction_mₑ": {"along a": 0.52, "along c": 1.4, "along b": 1.6}, "electron_density_of_states_mass_mₑ": 1.0, "effective_density_of_conduction_states_at_300_K_per_cm3": 2.6e+19, "conduction_bottom_at": "zone-boundary point k = (0, 1, 0)", "distance_to_the_next_conduction_band_eV": 0.13, "hole_mass_mₑ": 0.99, "hole_masses_by_direction_mₑ": {"along a": 0.52, "along c": 1.3, "along b": 2.8}, "hole_density_of_states_mass_mₑ": 1.1, "effective_density_of_valence_states_at_300_K_per_cm3": 2.9e+19, "valence_top_at": "Γ", "distance_to_the_next_valence_band_eV": 0.04}, "ground_state": {"method": "r²SCAN", "program": "dft", "energy_above_hull_meV_per_atom": 72, "magnetic_order": "none"}, "run_times": {"this_property": ["r²SCAN single point with band energies (12 atoms, 48 k-points, bands at 42 k-points): 18 s on 4 vCPUs (AMD EPYC).", "r²SCAN single point with band energies, 5 runs (12 atoms, 48 k-points): from 9 s (bands at 78 k-points) to 18 s (bands at 320 k-points) on 16 vCPUs (AMD EPYC), summing to 65 s.", "BoltzTraP2, band interpolation and Boltzmann transport (12 atoms, 6 bands, 483 irreducible k-points): 13 s on 4 vCPUs (AMD EPYC).", "Together these used 19 vCPU-minutes."]}}